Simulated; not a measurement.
{"material": "P4₁2₁2 SiO₂(101) on monolayer WS₂", "what": "A dielectric film's permittivity, and the inverse capacitance of its ideal interface, calculated in r²SCAN+rVV10", "check_against_measurements": "The interface capacitance from this method failed its check against measurements, so it is only an ideal, abrupt interface's and shouldn't be taken for a real device's. On six measured capacitors it did worse than guessing, being about 60 m²/F too low for two of amorphous Al₂O₃, for which sapphire stood in, and from 7 too low to 9 too high for the others. The permittivities were far better than guessing, but also missed the bars that were set beforehand: the static one through a few crystals with soft modes, and the electronic one narrowly.", "cell": {"method": "Both lattices are from r²SCAN+rVV10 in VASP, and the channel is strained to fit the film. This is the pair's smallest fit, whose faces needn't be those that would grow. The learned potential PET-MAD, with D3's dispersion, relaxed 32 placings and chose the endings and how the two lie, on a thicker channel that was then cut to one layer. r²SCAN+rVV10 in our DFT code then relaxed the stack to 0.01 eV/Å, within any symmetry that it nearly had, and with the channel's furthest plane of atoms held where that potential left it. The DFT runs have no spin. It wasn't searched for unstable modes, and nothing tests whether the two would react.", "film": {"bulk_lattice_lengths_A": [4.954, 4.954, 6.855], "atoms": 216, "thickness_between_outer_atoms_A": 23.3, "plane_at_the_interface_before_relaxing": "3 O"}, "channel": {"bulk_lattice_lengths_A": [3.167, 3.167, 12.419], "atoms": 42, "thickness_between_outer_atoms_A": 3.1, "plane_at_the_interface_before_relaxing": "14 S", "strain_in_the_plane": "+2.4% and +0.9%"}, "shortest_distance_across": "2.34 Å, from the channel's S to the film's Si"}, "warnings": ["The film meets the channel with a bare cut of its crystal, whose atoms lack neighbours. A real, passivated face may lie further off, and each Å of vacuum adds 11.3 m²/F."], "definitions": "The permittivity is along the film's normal. For a film of thickness t, 1/C per area is t/(ε ε₀) plus this one interface's inverse capacitance, and a capacitor's other interface adds its own. t counts from where the film would begin if all its atoms had the density of its middle, and each Å by which that plane is moved into the film adds 11.29/ε m²/F. A negative value only means that the film acts thinner than t. The added oxide thickness is the same quantity in Å of SiO₂. The channel's quantum capacitance is left out, and is a further term in series, which can be far larger. Here t counts from 1.51 Å above the channel's highest atom. Our DFT code's own output counts t from the input's dielectric_boundary, midway between the two sides, so it prints another value.", "with_relaxed_ions": {"method": "r²SCAN+rVV10, on 3×3 k-points with 0.026 eV of Fermi–Dirac smearing. A charged sheet over the film draws in 3×10¹² electrons per cm², and the values come from a straight line through the potential's change in the film. The ions relax in its field, at 0 K, with the film free along its normal and in shear but clamped in its plane. Constant forces cancel those that the first relaxation left.", "program": "Our DFT code (PAW, 500 eV)", "known_error": "The permittivity was a median of 4% from measurements at room temperature, on 39 crystals, but four of the five measured above 30 came out 18 to 110% too high. The inverse capacitance failed its check, and in trials on about 40 stacks a thicker film, a tighter relaxation or an electrode's finer k-mesh moved it by up to 0.8 m²/F, but for one that then fell into another structure.", "warnings": ["Some of these results are doubtful; see the notes after them."], "errors_from_the_lines_bend_and_any_leak_alone": {"permittivity": 0.1, "inverse_capacitance_m2_per_F": 0.9}, "static_permittivity": 4.14, "inverse_interface_capacitance_m2_per_F": 1.3, "added_oxide_thickness_A": 0.5, "notes_on_the_results": {"warnings": ["The gate stack's results may be inaccurate because the permittivity varies by 2.7% near the middle of the film. Use a thicker film of one material."]}}, "with_frozen_ions": {"method": "r²SCAN+rVV10, on 3×3 k-points with 0.026 eV of Fermi–Dirac smearing. A charged sheet over the film draws in 3×10¹² electrons per cm², and the values come from a straight line through the potential's change in the film. The ions are frozen.", "program": "Our DFT code (PAW, 500 eV)", "known_error": "The permittivity was 5% too high on average, against 36 measured crystals. This inverse capacitance wasn't compared with measurements. A k-mesh twice as fine moved it by up to 0.3 m²/F on ten electrodes. VASP repeated it within 0.5 on five of the six stacks that had a value in both codes.", "errors_from_the_lines_bend_and_any_leak_alone": {"permittivity": 0.02, "inverse_capacitance_m2_per_F": 0.5}, "electronic_permittivity": 2.25, "inverse_interface_capacitance_m2_per_F": 4.5, "added_oxide_thickness_A": 1.6}, "bulk_crystal": {"method": "The dielectric response of the film's bulk crystal in r²SCAN+rVV10, along the film's normal, at 0 K and in a fixed cell", "program": "our DFT code", "known_error": "Against measurements, the electronic value was 5% too high on average (41 crystals). The static one was a median of 5% off (43), but up to 60% too high where a mode is soft, and over three times too high in rutile.", "pressure_at_this_lattice_GPa": -0.6, "static_permittivity": 4.01, "electronic_permittivity": 2.25}, "structure": {"about": "As relaxed above. The first 216 atoms are the film's.", "cell_in_the_plane_A": [[0.0, 8.458], [-14.861, 0.0]], "symbols": "O Si O O Si O O Si O O Si O O Si O O Si O O Si O O Si O O Si O O Si O O Si O O Si O O Si O O Si O O Si O O Si O O Si O O Si O O Si O O Si O O Si O O Si O O Si O O Si O O Si O O Si O O Si O O Si O O Si O O Si O O Si O O Si O O Si O O Si O O Si O O Si O O Si O O Si O O Si O O Si O O Si O O Si O O Si O O Si O O Si O O Si O O Si O O Si O O Si O O Si O O Si O O Si O O Si O O Si O O Si O O Si O O Si O O Si O O Si O O Si O O Si O O Si O O Si O O Si O O Si O O Si O O Si O O Si O O Si O O Si O O Si O O Si O S W S S W S S W S S W S S W S S W S S W S S W S S W S S W S S W S S W S S W S S W S", "positions_A": "-7.33 2.80 33.94; -6.64 3.80 32.99; -6.96 5.43 33.24; -9.81 3.18 31.21; -9.12 8.89 32.88; -5.36 7.45 33.28; -7.89 8.00 33.51; -6.87 6.95 32.79; -7.17 3.54 31.44; -8.45 1.00 31.53; -8.31 2.53 30.98; -6.91 7.07 31.16; -8.02 2.31 29.43; -6.77 6.72 29.58; -7.14 7.98 28.62; -10.18 6.23 28.47; -8.91 2.27 28.11; -5.39 1.37 28.15; -7.87 1.61 27.06; -6.66 0.61 27.53; -7.76 5.51 29.15; -9.36 3.79 27.83; -8.91 5.33 28.03; -6.26 8.40 26.10; -8.39 5.82 26.57; -6.52 0.54 24.61; -6.14 2.10 24.54; -10.47 -0.38 24.79; -8.92 5.16 25.18; -5.62 4.64 25.06; -8.07 3.87 24.72; -6.55 3.62 24.23; -8.03 8.80 24.08; -8.77 6.26 24.01; -9.25 7.79 23.79; -6.40 3.97 22.66; -9.77 7.94 22.27; -6.18 3.51 21.14; -6.39 4.77 20.15; -9.69 2.86 21.32; -9.41 7.68 20.72; -5.65 7.21 20.83; -8.20 6.61 20.60; -6.73 6.34 20.01; -7.21 2.35 20.72; -9.00 0.61 20.03; -8.73 2.18 20.22; -6.68 6.78 18.45; -8.95 2.86 18.76; -6.40 6.46 16.90; -6.67 7.80 16.03; -9.90 5.94 16.38; -8.84 2.24 17.27; -4.84 1.10 16.61; -7.34 1.72 17.03; -6.34 0.93 16.04; -7.37 5.27 16.40; -9.22 3.40 16.20; -8.81 4.91 15.80; -6.46 1.57 14.56; -8.73 5.03 14.20; -6.39 1.06 13.02; -6.39 2.39 12.03; -10.08 8.56 13.79; -9.15 5.18 12.66; -5.44 4.94 11.80; -8.03 4.47 11.74; -6.59 3.87 11.46; -7.58 8.49 12.77; -9.38 6.67 12.19; -9.19 8.32 12.40; -9.62 0.84 11.28; -2.03 2.30 34.41; -1.54 3.29 33.34; -1.59 4.96 33.62; -4.98 3.69 32.75; -4.02 8.23 33.19; -0.22 7.14 33.08; -2.74 7.41 33.56; -1.66 6.35 32.90; -2.45 3.21 31.93; -4.03 1.17 32.56; -3.99 2.73 31.94; -1.99 6.34 31.33; -4.49 2.44 30.43; -1.82 6.54 29.73; -2.22 8.07 29.39; -5.23 6.28 29.29; -4.37 2.41 28.83; -0.34 1.29 28.61; -2.87 1.97 28.40; -1.83 0.76 28.30; -2.77 5.50 28.97; -4.71 3.88 28.24; -4.26 5.42 28.34; -1.82 8.54 26.83; -4.24 6.01 26.83; -1.74 0.60 25.30; -1.32 2.16 25.31; -5.53 -0.29 23.64; -4.17 5.27 25.39; -0.59 4.58 24.62; -3.07 4.09 25.42; -1.81 3.53 24.60; -3.17 8.88 24.57; -3.73 6.32 24.25; -3.97 7.81 23.66; -2.24 3.25 23.06; -3.44 7.86 22.14; -1.51 3.28 21.62; -1.55 4.78 21.05; -4.70 2.90 20.98; -4.11 7.63 20.68; -0.87 7.18 20.36; -3.32 6.43 19.93; -1.79 5.92 19.95; -2.22 2.30 20.55; -4.02 0.54 19.83; -3.72 2.12 19.96; -1.44 5.32 18.47; -3.89 2.77 18.48; -1.36 6.07 17.03; -1.63 7.63 17.34; -4.89 5.95 16.71; -3.78 2.27 16.94; 0.01 1.16 17.86; -2.30 1.67 16.73; -1.10 0.61 16.85; -2.42 5.49 15.97; -4.10 3.51 15.96; -3.96 5.10 15.70; -0.40 0.40 15.40; -4.37 5.47 14.18; -1.10 0.62 13.97; -1.59 2.18 13.91; -4.97 8.77 12.80; -4.05 5.33 12.60; -0.72 3.58 12.01; -3.16 3.97 12.44; -2.09 2.75 12.47; -2.50 8.22 13.89; -3.52 6.79 12.03; -3.43 8.39 12.57; -2.76 1.33 11.83; -10.04 1.75 33.40; -10.58 3.15 32.63; -10.52 4.77 33.11; -14.79 3.11 32.90; -13.63 7.66 33.12; -10.19 7.62 32.70; -12.49 6.59 33.12; -10.97 6.21 32.48; -12.19 2.93 32.45; -13.39 0.74 33.20; -13.61 2.19 32.37; -11.23 6.03 30.90; -13.94 1.66 30.88; -11.48 6.46 29.36; -11.88 8.04 29.28; -15.14 6.28 29.32; -14.10 2.19 29.36; -10.20 1.33 28.24; -12.68 2.01 28.62; -11.70 0.79 28.21; -12.68 5.56 28.78; -14.50 3.75 29.34; -14.22 5.15 28.60; -12.08 8.72 26.74; -14.57 5.05 27.03; -11.66 0.61 25.21; -11.12 2.13 25.11; -15.52 -0.26 24.48; -14.15 5.00 25.47; -10.45 4.71 25.45; -12.97 3.93 25.25; -11.46 3.67 24.75; -12.95 8.86 24.25; -13.63 6.44 24.96; -14.06 7.69 24.03; -11.25 3.94 23.18; -14.11 7.23 22.49; -11.15 3.46 21.65; -11.43 4.73 20.73; -14.84 2.77 21.84; -14.25 7.50 20.91; -10.70 7.13 19.94; -13.25 6.53 20.10; -11.79 5.96 19.76; -12.25 2.31 21.43; -13.95 0.59 20.60; -13.73 2.15 20.83; -11.75 5.42 18.24; -13.85 2.96 19.43; -11.45 6.08 16.79; -11.80 7.65 16.88; -14.78 5.82 16.35; -13.72 2.30 17.96; -9.85 0.99 17.08; -12.26 1.61 17.88; -11.42 0.75 16.80; -12.33 5.25 15.71; -13.92 3.39 16.80; -13.84 4.63 15.79; -11.82 1.30 15.34; -14.25 4.09 14.32; -11.62 0.57 13.90; -11.91 1.86 12.87; -14.97 8.67 12.78; -14.46 4.51 12.76; -10.47 4.20 12.46; -13.04 4.10 11.99; -11.75 3.32 12.38; -12.71 7.86 13.74; -14.59 6.10 12.72; -13.76 7.55 12.48; -12.97 -0.84 11.16; -2.53 7.55 6.00; -1.12 0.30 7.53; -2.52 7.57 9.09; -0.41 5.13 6.01; -13.86 6.35 7.57; -0.41 5.15 9.11; -1.47 2.12 6.02; -0.05 3.33 7.56; -1.47 2.12 9.09; -12.08 5.75 6.03; -10.68 6.96 7.58; -12.10 5.75 9.12; -13.15 2.72 6.03; -11.74 3.93 7.57; -13.15 2.71 9.11; -14.21 8.16 6.01; -12.80 0.89 7.56; -14.24 8.17 9.10; -8.91 6.36 6.03; -7.48 7.56 7.56; -8.91 6.37 9.11; -9.97 3.33 6.04; -8.56 4.54 7.59; -9.99 3.31 9.13; -11.02 0.31 6.03; -9.61 1.50 7.57; -11.05 0.31 9.12; -5.72 6.96 6.02; -4.30 8.16 7.56; -5.71 6.97 9.12; -6.79 3.96 6.01; -5.34 5.15 7.57; -6.74 3.90 9.13; -7.85 0.91 6.00; -6.42 2.10 7.55; -7.84 0.91 9.11; -3.60 4.53 6.01; -2.17 5.74 7.55; -3.57 4.54 9.10; -4.64 1.51 6.00; -3.24 2.72 7.56; -4.65 1.51 9.10"}, "run_times": ["structure search with the learned potential PET-MAD and D3 (300 atoms): 890 s on 16 vCPUs (AMD EPYC).", "r²SCAN+rVV10 relaxation of the stack in our DFT code (258 atoms): 2,879 s on 32 vCPUs (AMD EPYC).", "r²SCAN+rVV10 gating of the stack with frozen ions in our DFT code (258 atoms): 852 s on 32 vCPUs (AMD EPYC).", "r²SCAN+rVV10 gating of the stack with relaxed ions in our DFT code (258 atoms): 16,448 s on 60 vCPUs (Intel Xeon).", "r²SCAN+rVV10 dielectric response of the bulk crystal in our DFT code (12 atoms): 39 s on 16 vCPUs (AMD EPYC)."]}